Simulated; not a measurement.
{"material": "amorphous Mg₅₅Si₃₂Al₁₃ oxide", "family": "silicate, aluminate and oxynitride glasses", "design": {"Al": 13, "Mg": 55, "Sr": 0, "La": 0, "Y": 0, "Sc": 0, "Ta": 0, "Ti": 0, "nitrogen": 0}, "nominal_atomic_percent": {"Mg": 23.06, "Si": 13.42, "Al": 5.45, "O": 58.07}, "method": "A learned potential (a NEP fitted to r²SCAN) cooled 16 melts of about 402 atoms from 3740 K at 7 K/ps in LAMMPS. Anions were kept from pairing in the melts, and any percentage of N in the name is of the anions. The densities and neighbours are the potential's, at 300 K, over the 16 that stayed amorphous. The mean coordination counts the anions around a cation, which lie within 2.4 Å of Al, 2.7 Å of Mg and 2.1 Å of Si. The neighbours are counted in the same way. The rest are means over small cells, which the potential quenched faster. r²SCAN in the DFT code relaxed the atoms without spin, in a cell whose volume the potential had set, and HSE06 was run on the result. A gap lies between a cell's highest filled and lowest empty levels at Γ, so tail and defect states count. The formation energy is from the elements' crystals and O₂ and N₂ molecules, with no correction. The quench is many orders of magnitude faster than any real melt's, and the glass has no hydrogen or pores, so a deposited film may be denser or lighter. This composition may crystallise or unmix when it is really melted.", "check_against_measurements": {"summary": "This method's density was compared with 56 measurements on bulk silicate, aluminate and oxynitride glasses, of which 23 were new after the potential's last refit. It was 4% low on average and 11% low at worst, in the only glass with Ta, and a change between two glasses was off by 3.7% (root mean square). Only one glass had Ti, and every one with nitrogen also had Mg, Sr, Sc, Y or La. The number density is the same quantity over the known mean mass, so it has the same errors. No deposited film was compared, and nor was any gap, formation energy or coordination number.", "properties": {"density": {"bar": "met", "least_change_taken_as_resolved": "8%"}, "number density": {"bar": "met", "least_change_taken_as_resolved": "8%"}}}, "density_g_per_cm3": {"mean": 2.751, "standard_error": 0.009}, "atoms_per_nm3": {"mean": 82.291, "standard_error": 0.281}, "mean_coordination": {"mean": 4.489, "standard_error": 0.013}, "formation_energy_ev_per_atom": {"mean": -2.94, "standard_error": 0.003}, "r2scan_gap_ev": {"mean": 3.974, "standard_error": 0.139}, "hse06_gap_ev": {"mean": 5.051, "standard_error": 0.144}, "each_glass_density_g_per_cm3": [2.736, 2.788, 2.773, 2.727, 2.757, 2.64, 2.762, 2.78, 2.754, 2.803, 2.737, 2.784, 2.758, 2.755, 2.753, 2.716], "neighbours": {"Al": {"O": {"number": 4.151, "distance_angstrom": 1.786}}, "Mg": {"O": {"number": 4.852, "distance_angstrom": 2.087}}, "Si": {"O": {"number": 4.001, "distance_angstrom": 1.637}}}, "small_cells": {"asked": 6, "relaxed": 6, "with_hse06": 6, "whose_relaxation_ended_early": 0, "with_crystalline_order": 0}, "run_times": ["a learned potential's quench at 7 K/ps in LAMMPS, 4 melts to a run, 4 runs (398 to 403 atoms): 3,314 to 5,033 s each on 4 vCPUs (AMD EPYC, Intel Xeon).", "a learned potential's quench of 6 small cells in LAMMPS (81 atoms): 218 s on 4 vCPUs (AMD EPYC).", "r²SCAN relaxation, 6 runs (79 to 81 atoms): 14 to 53 s each on 16 vCPUs (AMD EPYC, Intel Xeon).", "r²SCAN single point, 6 runs (79 to 81 atoms): 5 to 16 s each on 16 vCPUs (AMD EPYC, Intel Xeon).", "HSE06 single point, 6 runs (79 to 81 atoms): 11 to 43 s each on 16 vCPUs (AMD EPYC, Intel Xeon)."]}